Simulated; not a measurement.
{"formula": "Y2Ta4Ga3N3", "space_group": "C2/c", "property": "plasma frequency and Fermi velocity", "method": {"name": "r²SCAN", "program": "The DFT code and BoltzTraP2 26.3.1", "known_error": "In our tests on 28 metals, its plasma frequencies missed the measured ones by 13% in the median and were mostly too high, most of all in the magnets Fe and FeSn, at 1.7 and 2.6 times the measured."}, "notes": ["BoltzTraP2 interpolated the bands from 9042 irreducible k-points. The sums over the Fermi surface are at 300 K, without spin–orbit coupling. The plasma frequency is Drude's, unscreened. All electrons are taken to have one mean free path λ, which isn't calculated. Correlations that make electrons heavier are left out."], "structure": {"cell": {"a": 9.589, "b": 5.556, "c": 13.998, "beta": 103.54}, "sites": [["Y", "8f", 0.0406, 0.0802, 0.8843], ["Ta", "8f", 0.1108, 0.412, 0.0803], ["Ta", "8f", 0.2251, 0.4208, 0.4196], ["Ga", "4e", 0, 0.4354, 0.25], ["Ga", "8f", 0.2411, 0.1566, 0.2511], ["N", "4c", 0.25, 0.25, 0], ["N", "8f", 0.0831, 0.2475, 0.5]], "relaxed_in": "r²SCAN", "starting_structure": "a calculated one from the Open Quantum Materials Database"}, "values": {"plasma_frequency_eV": 2.67, "rms_fermi_velocity_1e5_m_per_s": 3.65, "resistivity_times_mean_free_path_1e-16_ohm_m2": 26.7, "lowest_plasma_frequency_eV": 2.13, "highest_plasma_frequency_eV": 3.07, "resistivity_times_mean_free_path_along_best_axis_1e-16_ohm_m2": 21.4, "resistivity_times_mean_free_path_along_worst_axis_1e-16_ohm_m2": 37.0}, "ground_state": {"method": "r²SCAN", "program": "dft", "energy_above_hull_meV_per_atom": 118, "magnetic_order": "none"}, "notes_on_the_results": {"notes": ["The plasma frequency is 3.07 eV along a, 2.74 along b and 2.13 normal to the ab plane, with a root mean square of 2.67. On their own k-mesh, these sums have 0.31 states per eV and atom at the Fermi level.", "The resistivity times λ is 21.4 × 10⁻¹⁶ Ω m² at 5° from a, 25.9 along b and 37.0 at 5° from the normal to the ab plane, with a harmonic mean of 26.7."]}, "run_times": {"this_property": ["r²SCAN single point with band energies, 18 runs (24 atoms, 144 k-points): from 31 s (bands at 164 k-points) to 8.5 min (bands at 1,507 k-points) on 16 vCPUs (Intel Xeon), summing to 48 min.", "BoltzTraP2, band interpolation and Boltzmann transport, 4 runs (24 atoms): from 3 s (8 bands, 64 irreducible k-points) to 7 s (9 bands, 1,214 irreducible k-points) on 4 vCPUs (AMD EPYC), summing to 17 s.", "BoltzTraP2, band interpolation and Boltzmann transport, 2 runs (24 atoms, 9 bands): 27 s (3,383 irreducible k-points) and 4.1 min (9,042 irreducible k-points) on 32 vCPUs.", "Together these used 15 vCPU-hours."]}}